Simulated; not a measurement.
{"formula": "Ti2CoB2", "space_group": "P4/mbm", "property": "relaxed structure and formation energy", "method": {"name": "r²SCAN", "program": "dft", "known_error": "On magnetic metals in our tests, it missed measured formation enthalpies by 0.08 eV per atom and volumes by 2% on average. Its competing phases and elements may have used any of our builds. Put on one zero, their energies agreed within 0.13 meV per atom in nine of ten, but about one magnetic run in fifty ended in another state."}, "notes": ["A learned potential took the relaxation's first steps, and DFT finished it. No distortion of lower symmetry was looked for, except any that an order of spins or orbitals brings, so the crystal may be unstable against one.", "The hull is built from a list of measured and predicted phases of these elements, in the same method. Most of those were relaxed by a learned potential and then loosely by DFT, which in a few left the potential's cell as it was.", "In our tests the cohesive energies of 22 transition metals missed by 0.4 eV per atom on average, and a compound carries its elements' errors in proportion.", "The states at the Fermi level are averaged over about 0.1 eV.", "The formation energy is relative to ω-Ti (lower in r²SCAN than its usual form), ferromagnetic fcc Co (lower in r²SCAN than its usual form) and α-rhombohedral B.", "Our list of phases has no other structure of this formula, so none was compared.", "r²SCAN puts the magnetic metals Cr, Fe and Co too low in energy beside many of their compounds, so one that has been made can seem unstable, most of all where that element is among its competing phases. In our tests, the formation energies of CoSb, Co₂P, Zr₂Co, HfCo₂, FeGe, FeSi and Cr₃Si lay about 0.1 to 0.2 eV per atom above measured ones, but those of Pt's alloys with Cr or Fe (CrPt₃, FePt, FePt₃ and Fe₃Pt) lay about as far below.", "r²SCAN can give a metal moments that are too large, or that the real one lacks, and can choose the wrong order."], "values": {"formation_energy_eV_per_atom": -0.788, "energy_above_hull_meV_per_atom": 45, "cohesive_energy_eV_per_atom": 6.08, "band_gap_eV": 0.0, "states_at_fermi_level_per_eV_per_atom": 0.39, "unenhanced_sommerfeld_coefficient_mJ_per_K2_per_mol_of_atoms": 0.92, "density_g_per_cm3": 5.63, "volume_Å3_per_atom": 10.4, "magnetic_order": "ferromagnetic", "kind_of_order_is_decided_in_this_method": true, "net_moment_μB_per_formula_unit": 1.16, "dimensions_of_bonding": 3, "is_polar": false, "nearest_neighbours_Å": {"B–B": 1.76, "Co–B": 2.33, "Ti–B": 2.33}, "neighbours": {"Ti": "6 B at 2.33 Å, 4 Co at 2.63 Å and 7 Ti (1 at 2.92, 4 at 2.97 and 2 at 3.17 Å)", "Co": "4 B at 2.33 Å and 8 Ti at 2.63 Å", "B": "1 B at 1.76 Å, 6 Ti at 2.33 Å and 2 Co at 2.33 Å"}, "shortest_distances_of_other_pairs_Å": {"Co–Co": 3.17}, "lowest_mixture_of_other_formulas": [{"formula": "TiB2", "space_group": "P6/mmm", "share_of_atoms": 0.6, "formation_energy_eV_per_atom": -1.115, "structure_is_from": "the Materials Project"}, {"formula": "TiCo", "space_group": "Pm-3m", "share_of_atoms": 0.4, "formation_energy_eV_per_atom": -0.408, "structure_is_from": "the Materials Project"}], "energy_above_that_mixture_meV_per_atom": 45}, "structure": {"cell": {"a": 5.728, "c": 3.169}, "sites": [["Ti", "4g", 0.18, 0.68, 0], ["Co", "2b", 0, 0, 0.5], ["B", "4h", 0.3915, 0.8915, 0.5]], "relaxed_in": "r²SCAN", "before_relaxation": {"source": "a calculated one from the Alexandria database", "space_group": "P4/mbm", "cell": {"a": 5.595, "c": 3.305}, "sites": [["Ti", "4g", 0.178, 0.678, 0], ["Co", "2b", 0, 0, 0.5], ["B", "4h", 0.3854, 0.8854, 0.5]]}}, "run_times": {"relaxation_and_ground_state": ["The learned potential PET-OMat, first guess at the structure, which DFT may not use (10 atoms): 7 s on 4 vCPUs (Intel Xeon).", "r²SCAN single point, 11 runs: from 6 s (10 atoms, 80 k-points, spin-polarised) to 37 s (10 atoms, 864 k-points, spin-polarised) on 4 vCPUs, summing to 3.0 min.", "r²SCAN single point, 8 runs (spin-polarised): from 11 s (40 atoms, 72 k-points, light settings) to 57 s (40 atoms, 216 k-points) on 16 vCPUs, summing to 3.5 min.", "r²SCAN relaxation, 6 runs (spin-polarised): from 12 s (10 atoms, 350 k-points, 5 steps) to 34 s (20 atoms, 192 k-points, 8 steps) on 16 vCPUs, summing to 2.4 min.", "r²SCAN relaxation (10 atoms, 350 k-points, 6 steps): 24 s on 4 vCPUs (Intel Xeon).", "r²SCAN single point with band energies (10 atoms, 864 k-points, bands at 213 k-points, spin-polarised): 14 s on 16 vCPUs (Intel Xeon).", "Together these used 1.9 vCPU-hours."]}}